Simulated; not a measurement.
{"material": "amorphous Si₀.₈Nd₀.₂O₁.₉ on GaN", "family": "amorphous insulators on GaN and silicon carbide", "design": {"channel": "GaN", "host": "Si", "guest": "Nd", "share": 0.2, "nitrogen": 0}, "what": "one cell of amorphous Si₀.₈Nd₀.₂O₁.₉", "formula": "Nd8O76Si32", "method": "Quenched from the melt with the learned potential PET-MAD, which also gave the vibrations, and relaxed with its cell in r²SCAN (our DFT code). The gap with vibrations is from one snapshot, so its difference from the gap at rest is noisy. A gap is at Γ. It passes over one filled level for every 20 anions, and up to as many empty ones that are spread over fewer than ten atoms. The optical permittivity is from r²SCAN in VASP.", "check_against_measurements": {"summary": "Barriers for holes were compared with 18 photoemission values from three groups, mostly of simple oxides on GaN. A change of insulator within one group's values was 0.63 eV off, against 1.03 eV for predicting no change, but among the metal oxides alone it was hardly better than predicting no change. Barriers for electrons failed the same check (1.6 eV off, no better than no change), and oxynitrides, the interface's own dipole and the other properties are unchecked.", "properties": {"barrier for holes": {"bar": "missed, with an error in a change of 0.63 eV, where 0.5 was allowed and predicting no change gives 1.03", "least_change_taken_as_resolved": "0.65 eV"}}, "failed": {"barrier for electrons": "an error in a change of 1.63 eV, against a bar of 0.50 and 1.60 for predicting no change"}}, "known_limit": "Against 12 measured cases on GaN and SiC, ten of this method's conduction edges were within about 0.8 eV, as often high as low. MgO's was about 3 eV too low, and that of an oxide of Al and Ti 1.5 eV too high. So a change in the barrier for electrons between insulators was no better than predicting none. Where our DFT code holds a lanthanide's 4f shell in the core, it uses pslibrary's PAW files with an added f projector. That projector was set by agreement with VASP, so a repeat in VASP isn't wholly independent.", "caveats": ["The learned potential treated Nd as La. DFT has Nd with its 4f shell in the core, so the edges leave out any 4f levels.", "By our own rule, a cell is partly crystallised if its cations' strongest Bragg peak is over half a perfect crystal's. Glassy ones have 0.15 to 0.4 of it, and some lie between.", "The hybrid's gaps of these glasses can miss those of real films by about 2 eV either way. Silica's is 9.9 eV against a measured 8.9 (Afanas'ev and Stesmans, 2000), and MgO's barriers on GaN are 2.3 eV for holes and 0.1 for electrons, against a measured 1.2 and 2.8 (Supardan and colleagues, 2019)."], "quench_ps": 13.8, "partly_crystallised": false, "density_g_cm3": 3.198, "optical_permittivity_zz": 2.492, "gap_ev": {"r2scan": 4.901, "hse06": 5.979, "dielectric_dependent_pbe0": 8.197, "dielectric_dependent_pbe0_with_vibrations": 7.952}, "cations": {"Nd": {"anions_around": 6.5, "median_bond_angstrom": 2.482}, "Si": {"anions_around": 4.0, "median_bond_angstrom": 1.622}}, "largest_force_left_ev_angstrom": 0.049, "structure_from_learned_potential": {"lattice_angstrom": [[11.995, 0.0, 0.0], [0.0, 11.995, 0.0], [0.0, 0.0, 11.995]], "sites_fractional": [["O", 0.7247, 0.2228, 0.9238], ["O", 0.9737, 0.458, 0.6061], ["O", 0.9984, 0.6579, 0.6959], ["O", 0.2435, 0.5756, 0.3334], ["Si", 0.1775, 0.6847, 0.2933], ["O", 0.4317, 0.2071, 0.5902], ["O", 0.1121, 0.7897, 0.9798], ["Si", 0.9765, 0.2094, 0.1978], ["Si", 0.9476, 0.3244, 0.5936], ["Si", 0.4125, 0.9413, 0.4711], ["O", 0.2229, 0.2008, 0.4868], ["Nd", 0.9259, 0.9615, 0.1963], ["Si", 0.3072, 0.9076, 0.2531], ["O", 0.457, 0.9908, 0.9561], ["Si", 0.9301, 0.949, 0.7599], ["O", 0.0734, 0.7118, 0.3754], ["Si", 0.0412, 0.5313, 0.6981], ["Si", 0.6681, 0.8233, 0.1591], ["Si", 0.1597, 0.3133, 0.4519], ["Si", 0.8856, 0.7199, 0.6538], ["O", 0.3736, 0.5203, 0.7811], ["O", 0.5145, 0.3506, 0.1599], ["O", 0.9495, 0.7425, 0.1112], ["O", 0.4075, 0.9219, 0.7267], ["Si", 0.2986, 0.5953, 0.6976], ["Si", 0.065, 0.6927, 0.0594], ["O", 0.3937, 0.4138, 0.334], ["O", 0.7777, 0.6446, 0.6674], ["O", 0.6035, 0.7841, 0.2717], ["O", 0.3006, 0.1041, 0.0731], ["O", 0.2074, 0.4845, 0.9191], ["Nd", 0.9309, 0.0897, 0.497], ["O", 0.8315, 0.2693, 0.5521], ["O", 0.8735, 0.5414, 0.1905], ["O", 0.2078, 0.0021, 0.2478], ["O", 0.2599, 0.7905, 0.2958], ["Si", 0.4375, 0.706, 0.5443], ["Si", 0.6938, 0.4937, 0.4077], ["O", 0.0139, 0.984, 0.6608], ["O", 0.3184, 0.0226, 0.5195], ["O", 0.6187, 0.1116, 0.7209], ["O", 0.9887, 0.9499, 0.8836], ["O", 0.9709, 0.9141, 0.3868], ["O", 0.5152, 0.0741, 0.153], ["O", 0.958, 0.3389, 0.2294], ["Si", 0.5488, 0.8902, 0.9386], ["O", 0.6142, 0.4145, 0.9639], ["O", 0.9512, 0.1272, 0.306], ["O", 0.7519, 0.3446, 0.1658], ["O", 0.6526, 0.948, 0.8745], ["O", 0.3626, 0.9074, 0.1312], ["O", 0.7403, 0.0506, 0.4975], ["Si", 0.8432, 0.4123, 0.2332], ["Si", 0.0759, 0.4669, 0.9372], ["O", 0.5196, 0.6848, 0.4434], ["O", 0.4044, 0.9417, 0.3388], ["Si", 0.27, 0.4486, 0.3665], ["O", 0.355, 0.6037, 0.5725], ["O", 0.5077, 0.7247, 0.6614], ["O", 0.2609, 0.1189, 0.6936], ["O", 0.3689, 0.8204, 0.5196], ["Nd", 0.6266, 0.2373, 0.5491], ["Si", 0.1839, 0.0778, 0.1356], ["O", 0.1078, 0.1834, 0.1638], ["Nd", 0.6713, 0.1808, 0.1147], ["O", 0.2318, 0.4212, 0.4977], ["O", 0.1013, 0.9929, 0.0625], ["O", 0.034, 0.5807, 0.9968], ["O", 0.9126, 0.755, 0.5254], ["O", 0.3214, 0.3109, 0.829], ["O", 0.4009, 0.4428, 0.9906], ["O", 0.1749, 0.5484, 0.6848], ["O", 0.1806, 0.3523, 0.322], ["O", 0.5833, 0.8404, 0.0571], ["Si", 0.8568, 0.6734, 0.1867], ["Si", 0.6911, 0.0073, 0.7579], ["Si", 0.4322, 0.7954, 0.7546], ["Si", 0.6645, 0.9448, 0.5302], ["O", 0.5674, 0.2689, 0.3624], ["O", 0.6564, 0.45, 0.5308], ["Nd", 0.2149, 0.9326, 0.6848], ["Si", 0.4153, 0.0262, 0.0831], ["O", 0.6805, 0.9129, 0.6602], ["Nd", 0.6488, 0.5244, 0.7092], ["O", 0.6898, 0.8323, 0.4622], ["Si", 0.5024, 0.3622, 0.0251], ["O", 0.5951, 0.4816, 0.3164], ["O", 0.3094, 0.7266, 0.7449], ["O", 0.0317, 0.29, 0.4868], ["Nd", 0.4355, 0.1654, 0.8052], ["Si", 0.636, 0.7318, 0.3913], ["O", 0.7415, 0.7117, 0.1305], ["Si", 0.3248, 0.4321, 0.8787], ["O", 0.0166, 0.4678, 0.8138], ["O", 0.7192, 0.6275, 0.4023], ["O", 0.5832, 0.3293, 0.7603], ["O", 0.1442, 0.6667, 0.1644], ["O", 0.8257, 0.0375, 0.77], ["O", 0.5018, 0.2354, 0.9808], ["O", 0.5351, 0.9795, 0.5063], ["Si", 0.9587, 0.7809, 0.4031], ["O", 0.9849, 0.2528, 0.7004], ["O", 0.8055, 0.4311, 0.3636], ["O", 0.7435, 0.9342, 0.173], ["Si", 0.3131, 0.1506, 0.5737], ["Si", 0.5176, 0.3728, 0.2949], ["Nd", 0.9155, 0.2604, 0.8775], ["O", 0.8795, 0.8274, 0.7357], ["O", 0.7756, 0.4026, 0.8144], ["O", 0.8965, 0.1506, 0.1035], ["Si", 0.6699, 0.3331, 0.8664], ["O", 0.032, 0.3546, 0.9907], ["O", 0.8728, 0.7436, 0.3029], ["O", 0.4985, 0.7837, 0.871], ["O", 0.2087, 0.9527, 0.8688], ["Si", 0.1075, 0.9209, 0.9454]]}, "structure_after_r2scan": {"lattice_angstrom": [[12.062, -0.15, -0.001], [-0.15, 11.768, 0.235], [-0.001, 0.235, 11.963]], "sites_fractional": [["O", 0.7193, 0.2207, 0.9264], ["O", 0.9816, 0.4492, 0.6046], ["O", 0.9952, 0.6514, 0.6956], ["O", 0.2506, 0.5823, 0.3392], ["Si", 0.1731, 0.6834, 0.2949], ["O", 0.4436, 0.2052, 0.5881], ["O", 0.1234, 0.7955, 0.9869], ["Si", 0.9781, 0.2184, 0.1866], ["Si", 0.9553, 0.3118, 0.6008], ["Si", 0.4144, 0.9377, 0.4667], ["O", 0.2409, 0.1968, 0.4702], ["Nd", 0.9265, 0.967, 0.1894], ["Si", 0.3018, 0.9172, 0.2491], ["O", 0.4566, 0.0008, 0.9515], ["Si", 0.9328, 0.9497, 0.7556], ["O", 0.0698, 0.7044, 0.3781], ["Si", 0.0405, 0.5249, 0.6994], ["Si", 0.6652, 0.8343, 0.1619], ["Si", 0.167, 0.3074, 0.4532], ["Si", 0.8855, 0.7171, 0.6521], ["O", 0.3678, 0.5196, 0.7941], ["O", 0.517, 0.3397, 0.1629], ["O", 0.95, 0.749, 0.105], ["O", 0.4065, 0.9262, 0.7246], ["Si", 0.2968, 0.5926, 0.7043], ["Si", 0.0646, 0.6942, 0.0604], ["O", 0.3931, 0.4125, 0.3276], ["O", 0.7749, 0.6427, 0.6633], ["O", 0.6071, 0.7885, 0.2785], ["O", 0.3003, 0.1181, 0.0648], ["O", 0.2017, 0.473, 0.9301], ["Nd", 0.9317, 0.0856, 0.4854], ["O", 0.8422, 0.2581, 0.551], ["O", 0.864, 0.5459, 0.1854], ["O", 0.2079, 0.016, 0.245], ["O", 0.2457, 0.7989, 0.2898], ["Si", 0.4422, 0.7019, 0.5516], ["Si", 0.6951, 0.4885, 0.4049], ["O", 0.0153, 0.9888, 0.6532], ["O", 0.3254, 0.0171, 0.522], ["O", 0.6239, 0.1134, 0.7199], ["O", 0.9949, 0.9459, 0.8778], ["O", 0.9772, 0.9162, 0.3777], ["O", 0.5108, 0.076, 0.1543], ["O", 0.9566, 0.3451, 0.2273], ["Si", 0.5419, 0.8941, 0.9422], ["O", 0.6099, 0.4149, 0.9639], ["O", 0.9534, 0.1289, 0.2957], ["O", 0.7502, 0.3388, 0.1659], ["O", 0.6507, 0.9453, 0.8771], ["O", 0.3535, 0.9167, 0.1256], ["O", 0.7421, 0.0522, 0.4955], ["Si", 0.8396, 0.4116, 0.2306], ["Si", 0.0697, 0.4654, 0.9441], ["O", 0.5311, 0.6768, 0.4587], ["O", 0.4002, 0.9459, 0.3347], ["Si", 0.2738, 0.4504, 0.3665], ["O", 0.3605, 0.5953, 0.5828], ["O", 0.506, 0.726, 0.6711], ["O", 0.2659, 0.1257, 0.6854], ["O", 0.3719, 0.8118, 0.514], ["Nd", 0.6367, 0.2312, 0.5473], ["Si", 0.184, 0.0905, 0.1292], ["O", 0.1089, 0.1963, 0.1541], ["Nd", 0.6715, 0.1727, 0.1128], ["O", 0.2411, 0.4153, 0.4995], ["O", 0.0996, 0.0015, 0.0596], ["O", 0.0335, 0.5867, 0.9901], ["O", 0.9148, 0.7557, 0.523], ["O", 0.3163, 0.3032, 0.8377], ["O", 0.3959, 0.4329, 0.0003], ["O", 0.1735, 0.5452, 0.6878], ["O", 0.1761, 0.3595, 0.3239], ["O", 0.5739, 0.8474, 0.065], ["Si", 0.8536, 0.6807, 0.1823], ["Si", 0.6927, 0.0056, 0.7586], ["Si", 0.4277, 0.7976, 0.7586], ["Si", 0.6667, 0.9418, 0.5311], ["O", 0.5635, 0.2638, 0.3705], ["O", 0.659, 0.4402, 0.5298], ["Nd", 0.2154, 0.941, 0.6881], ["Si", 0.4124, 0.0381, 0.0769], ["O", 0.6785, 0.9109, 0.6631], ["Nd", 0.6425, 0.52, 0.7003], ["O", 0.6996, 0.8298, 0.4673], ["Si", 0.5007, 0.3556, 0.0284], ["O", 0.5959, 0.4793, 0.3145], ["O", 0.3047, 0.7273, 0.7449], ["O", 0.0456, 0.271, 0.5019], ["Nd", 0.437, 0.1686, 0.7986], ["Si", 0.6425, 0.7303, 0.397], ["O", 0.7405, 0.7267, 0.1289], ["Si", 0.3184, 0.4236, 0.8895], ["O", 0.0138, 0.4603, 0.8184], ["O", 0.7241, 0.6246, 0.4005], ["O", 0.5747, 0.3285, 0.7635], ["O", 0.1342, 0.6559, 0.1697], ["O", 0.8275, 0.0339, 0.7706], ["O", 0.5027, 0.2296, 0.9802], ["O", 0.5389, 0.9712, 0.5001], ["Si", 0.9605, 0.7803, 0.3992], ["O", 0.9836, 0.2473, 0.716], ["O", 0.804, 0.4254, 0.3619], ["O", 0.7398, 0.9509, 0.1697], ["Si", 0.3247, 0.1498, 0.5656], ["Si", 0.5165, 0.3673, 0.2961], ["Nd", 0.9051, 0.2682, 0.8827], ["O", 0.8824, 0.8252, 0.7316], ["O", 0.7664, 0.4055, 0.8108], ["O", 0.8981, 0.1547, 0.0946], ["Si", 0.6621, 0.3325, 0.8686], ["O", 0.015, 0.3565, 0.0051], ["O", 0.8741, 0.7491, 0.2976], ["O", 0.4858, 0.7865, 0.8799], ["O", 0.2132, 0.9659, 0.869], ["Si", 0.1121, 0.9277, 0.945]]}, "run_times": ["r²SCAN and HSE06 on the channel's crystal in our DFT code (4 atoms): 11 s on 16 vCPUs (Intel Xeon).", "melt, quench and vibrations of the glass with PET-MAD, 6 runs (116 atoms): 2,160 to 2,812 s each on 4 vCPUs (AMD EPYC).", "r²SCAN relaxation of the glass in our DFT code, 6 runs (116 atoms): 204 to 504 s each on 16 vCPUs (AMD EPYC, Intel Xeon).", "levels of the glass in our DFT code, once with HSE06 and twice with dielectric-dependent PBE0, 6 runs (116 atoms): 212 to 333 s each on 16 vCPUs (AMD EPYC).", "melt and quench of the insulator on the channel with PET-MAD, 10 runs (293 atoms): 1,162 to 1,836 s each on 16 vCPUs (AMD EPYC).", "r²SCAN relaxation of the stack in our DFT code, 10 runs (383 atoms): 676 to 1,951 s each on 16 vCPUs (Intel Xeon)."]}